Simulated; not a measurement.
{"formula": "Sn4OF6", "space_group": "P2_12_12_1", "property": "relaxed structure and formation energy", "method": {"name": "r²SCAN", "program": "our DFT code", "known_error": "On oxides and halides in our tests, it missed measured formation enthalpies by 0.07 eV per atom and volumes by 1% on average. Its competing phases and elements may have used any of our builds. Put on one zero, their energies agreed within 0.13 meV per atom in nine of ten, but about one magnetic run in fifty ended in another state."}, "notes": ["A learned potential took the relaxation's first steps, and DFT finished it. No distortion of lower symmetry was looked for, except any that an order of spins or orbitals brings, so the crystal may be unstable against one.", "The values with spin–orbit coupling rest on a further run, with no atom moved. All the others leave it out. In our tests on six compounds, our DFT code and VASP differed by 0.01 eV per atom on average in the coupling's effect on the formation energy.", "The hull is built from a list of measured and predicted phases of these elements, in the same method. Most of those were relaxed by a learned potential and then loosely by DFT, which in a few left the potential's cell as it was.", "A label such as Sn1 counts that element's sites, in the structure's order.", "The formation energy is relative to grey Sn, O₂ molecules and F₂ molecules.", "Our list of phases has no other structure of this formula, so none was compared.", "The gap of a halide in r²SCAN is typically 25 to 35% too narrow, by our tests."], "structure": {"cell": {"a": 4.944, "b": 10.813, "c": 16.081}, "sites": [["Sn", "4a", 0.0374, 0.0288, 0.1911], ["Sn", "4a", 0.0357, 0.7004, 0.681], ["Sn", "4a", 0.0367, 0.9118, 0.5138], ["Sn", "4a", 0.1404, 0.3064, 0.5912], ["O", "4a", 0.1652, 0.8685, 0.6332], ["F", "4a", 0.1326, 0.7879, 0.7954], ["F", "4a", 0.1481, 0.2373, 0.9662], ["F", "4a", 0.1507, 0.5261, 0.4255], ["F", "4a", 0.153, 0.7205, 0.2978], ["F", "4a", 0.1988, 0.1209, 0.6194], ["F", "4a", 0.2284, 0.7641, 0.9644]], "relaxed_in": "r²SCAN", "before_relaxation": {"source": "a calculated one from the Materials Project", "space_group": "P2_12_12_1", "cell": {"a": 4.929, "b": 10.708, "c": 15.952}, "sites": [["Sn", "4a", 0.0379, 0.0285, 0.1944], ["Sn", "4a", 0.0393, 0.6972, 0.6806], ["Sn", "4a", 0.0392, 0.9146, 0.514], ["Sn", "4a", 0.137, 0.3091, 0.5916], ["O", "4a", 0.1687, 0.8677, 0.6336], ["F", "4a", 0.1421, 0.7889, 0.7957], ["F", "4a", 0.1442, 0.2358, 0.9649], ["F", "4a", 0.1525, 0.5239, 0.424], ["F", "4a", 0.156, 0.722, 0.2954], ["F", "4a", 0.1949, 0.1211, 0.6213], ["F", "4a", 0.2356, 0.7661, 0.9648]]}}, "values": {"formation_energy_eV_per_atom": -2.227, "energy_above_hull_meV_per_atom": 0, "cohesive_energy_eV_per_atom": 4.15, "band_gap_eV": 3.4, "gap_is_direct": false, "least_direct_gap_eV": 3.83, "density_g_per_cm3": 4.67, "volume_Å3_per_atom": 19.54, "magnetic_order": "none", "formation_energy_with_spin_orbit_eV_per_atom": -2.217, "band_gap_with_spin_orbit_eV": 3.38, "least_direct_gap_with_spin_orbit_eV": 3.8, "dimensions_of_bonding": 3, "is_polar": false, "nearest_neighbours_Å": {"Sn–O": 2.07, "Sn–F": 2.08}, "neighbours": {"Sn1 and Sn3": "1 O at 2.07 to 2.08 Å and 3 F at 2.09 to 2.38 Å [SnOF₃, all to one side, with angles of 74 to 154°]", "Sn2": "1 O at 2.07 Å and 3 F (1 at 2.10, 1 at 2.12 and 1 at 2.57 Å) [SnOF₂ trigonal pyramid]", "Sn4": "4 F (2 at 2.08, 1 at 2.27 and 1 at 2.28 Å) [SnF₄, all to one side, with angles of 78 to 149°]", "O": "3 Sn (2 at 2.07 and 1 at 2.08 Å)", "F1, F3, F4 and F6": "2 Sn at 2.08 to 2.28 Å (127 to 140° apart)", "F2": "3 Sn (1 at 2.12, 1 at 2.37 and 1 at 2.57 Å)", "F5": "2 Sn at 2.08 and 2.38 Å (147° apart)"}, "shortest_distances_of_other_pairs_Å": {"Sn–Sn": 3.53}, "lowest_mixture_of_other_formulas": [{"formula": "SnF2", "space_group": "Pbcn", "share_of_atoms": 0.818, "formation_energy_eV_per_atom": -2.406, "structure_is_from": "our own calculations"}, {"formula": "SnO2", "space_group": "P4_2/mnm", "share_of_atoms": 0.136, "formation_energy_eV_per_atom": -1.869, "structure_is_from": "the Materials Project"}, {"formula": "Sn", "share_of_atoms": 0.045}], "energy_above_that_mixture_meV_per_atom": -4}, "notes_on_the_results": {"notes": ["Through its 0 to 1 O and 3 to 4 F, each Sn shares an edge with 0 to 1 Sn, and corners with 4 to 5 Sn (Sn–O/F–Sn 115 to 147°).", "The SnF₂ in the mixture lies 4 meV per atom below a measured form, which is in space group C2/c (COD 1523455).", "The relaxed crystal is itself among the listed phases, one from the Materials Project, and the Materials Project or the COD lists a sample in its space group.", "No moments survive from a start with parallel spins.", "The band gap is indirect, from Γ to the zone-boundary point k = (0.5, 0, 0.5). The least direct gap lies at a point near k = (0.33, 0, 0). Here k is in the reciprocal axes of the conventional cell."]}, "run_times": {"relaxation_and_ground_state": ["The learned potential PET-MAD, first guess at the structure, which DFT may not use (44 atoms): 26 s on 4 vCPUs (AMD EPYC).", "Our DFT code, r²SCAN single point, 2 runs (44 atoms): 28 s (16 k-points, spin-polarised) and 30 s (48 k-points) on 16 vCPUs (AMD EPYC).", "Our DFT code, r²SCAN single point (44 atoms, 8 k-points): 30 s on 4 vCPUs (AMD EPYC).", "Our DFT code, r²SCAN relaxation (44 atoms, 16 k-points, 7 steps): 41 s on 16 vCPUs (AMD EPYC).", "Our DFT code, r²SCAN single point with band energies, 2 runs (44 atoms, 16 k-points): 26 s (bands at 16 k-points) and 77 s (bands at 39 k-points) on 16 vCPUs (AMD EPYC).", "Our DFT code, r²SCAN+SOC single point with band energies (44 atoms, 8 k-points, bands at 14 k-points): 1.7 min on 16 vCPUs (AMD EPYC).", "Together these used 85 vCPU-minutes."]}}